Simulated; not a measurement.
{"formula": "Mg6PdAu5", "space_group": "Immm", "property": "electric field gradients and quadrupole couplings", "method": {"name": "r²SCAN", "program": "dft", "known_error": "In our tests on 74 crystals, 83 quadrupole couplings of various elements lay typically 10% from the measured ones, and within 25% four times in five, though small ones can be far off."}, "notes": ["Spin–orbit coupling is left out, which can move the gradients at and beside Au. In our tests it moved some heavy elements' by next to nothing, and Bi's in Bi₂Se₃ by over half."], "caution": "Some of these results are doubtful; see the notes after them.", "structure": {"cell": {"a": 4.578, "b": 6.545, "c": 13.749}, "sites": [["Mg", "4g", 0, 0.2471, 0], ["Mg", "8l", 0, 0.2515, 0.3352], ["Pd", "2b", 0, 0.5, 0.5], ["Au", "2c", 0.5, 0.5, 0], ["Au", "4i", 0, 0, 0.1646], ["Au", "4j", 0.5, 0, 0.331]], "relaxed_in": "r²SCAN", "starting_structure": "a calculated one from the Alexandria database"}, "values": {"sites": null}, "ground_state": {"method": "r²SCAN", "program": "dft", "energy_above_hull_meV_per_atom": 0, "magnetic_order": "none"}, "notes_on_the_results": {"notes": ["The gradients are for atoms at rest. Vzz is the tensor's principal value of largest size, in 10²¹ V/m², and η its asymmetry. C_Q is the size of eQVzz/h, for ¹⁹⁷Au, which has spin 3/2 and Q = +547 mb (Stone, IAEA, INDC(NDS)-0833, 2021). A site's number counts its element's sites in the structure's order. None is given as a value, since a gradient at Au didn't settle.", "At Au1, Vzz = −7.82 along b and η = 0.05, so ¹⁹⁷Au has C_Q = 103 MHz and its NQR line at 51.7 MHz. A coarser mesh of k-points changes it by 9%.", "At Au2, Vzz = +4.62 along b and η = 0.09, so ¹⁹⁷Au has C_Q = 61.1 MHz and its NQR line at 30.6 MHz. A coarser mesh of k-points changes it by 11%.", "The gradient at Au3 didn't settle, since its Vzz of about +1.28 changes by 0.46 on a coarser mesh of k-points.", "By Löwdin's projections, Au1's d orbitals hold 9.83 electrons, and dxy + dx²−y² − (dxz + dyz)/2 − dz² is +0.01, with z along the axis of Vzz; Au2's d orbitals hold 9.83 electrons, and dxy + dx²−y² − (dxz + dyz)/2 − dz² is 0.00, with z along the axis of Vzz. These counts move charge from anions to cations, so they compare only between sites with like neighbours, and to about 0.03 electron. A positive imbalance makes Vzz more positive, but uneven p orbitals, which aren't counted, often outweigh it.", "Vzz at other sites: Mg1 −0.15, Mg2 −0.09, Pd −0.45. Vzz at Pd is unsure, since it changes much with the k-points.", "At another element's site that isn't called unsure, a coarser mesh of k-points may change the gradient by up to a quarter, or by 0.04 × 10²¹ V/m² where it is small."]}, "run_times": {"this_property": ["r²SCAN single point with electric field gradients, 2 runs (12 atoms, 800 eV cutoff): 20 s (480 k-points) and 37 s (960 k-points) on 16 vCPUs (AMD EPYC).", "r²SCAN single point (12 atoms, 480 k-points): 14 s on 16 vCPUs (AMD EPYC).", "Together these used 19 vCPU-minutes."]}}